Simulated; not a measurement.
{"formula": "Sr2Pt4ZnIn3", "space_group": "P-4m2", "property": "Bader charges", "method": {"name": "r²SCAN, with Bader's analysis of the density", "program": "our DFT code", "known_error": "In our tests on over 100 crystals, our DFT code's and VASP's mean charges of an element differed by 0.01 e in the median, and by about 0.3 e at most, in perchlorates, where our DFT code's match a calculation with all the electrons."}, "notes": ["Sites are numbered by element in the order of the structure's list, and are given only where an element's atoms differ by 0.05 e or more.", "A Bader charge is not an oxidation state: in a salt it's usually smaller, and in an alloy it also counts how the atoms share the space.", "Our own script averages the atoms' charges, and gives any maximum of the density on a bond between two like atoms of a non-metal or metalloid to those atoms.", "Electrons between the atoms, as in an electride, count as an atom's unless the density has a maximum there.", "The values leave out spin–orbit coupling."], "structure": {"cell": {"a": 4.685, "c": 10.314}, "sites": [["Sr", "2g", 0, 0.5, 0.244], ["Pt", "1a", 0, 0, 0], ["Pt", "1b", 0.5, 0.5, 0], ["Pt", "2g", 0, 0.5, 0.6185], ["Zn", "1c", 0.5, 0.5, 0.5], ["In", "1d", 0, 0, 0.5], ["In", "2g", 0, 0.5, 0.8739]], "relaxed_in": "r²SCAN", "starting_structure": "a calculated one from the Alexandria database"}, "values": {"mean_charges_e": {"Sr": 1.47, "Pt": -1.22, "Zn": 0.33, "In": 0.54}, "charges_of_unlike_sites_e": {"Pt1": -1.08, "Pt2": -1.08, "Pt3": -1.37}, "mean_basin_volumes_Å3": {"Sr": 19.4, "Pt": 28.2, "Zn": 16.2, "In": 19.6}}, "ground_state": {"method": "r²SCAN", "program": "our DFT code", "energy_above_hull_meV_per_atom": 62, "magnetic_order": "none"}, "run_times": {"this_property": ["Our DFT code, r²SCAN single point with Bader charges (10 atoms, 384 k-points): 47 s on 4 vCPUs (Intel Xeon)."]}}